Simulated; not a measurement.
{"formula": "Ca2UH8", "space_group": "Immm", "property": "lattice thermal conductivity", "of": {"temperature_K": 300}, "method": {"name": "the phonons' Boltzmann equation with three-phonon, four-phonon and isotope scattering but none by spins, and wave-like tunnelling between branches, on forces from r²SCAN", "program": "The DFT code, phono3py 4.13 and FourPhonon 1.3, with our own scripts for the force constants", "known_error": "Our test against measurement left out runs that failed such a check."}, "notes": ["Wavevectors q are in the reciprocal axes of the conventional cell.", "The vibrations are calculated without spin–orbit coupling, which can shift them with such heavy atoms.", "The remaining notes are on the crystal's structure and ground state.", "A partly filled 5f shell has several states in r²SCAN, and a calculation can end in one that is up to 0.1 eV per atom above the lowest, with another gap and another ranking of the magnetic orders.", "The ground state's moments on uranium are the spins alone, without the orbital moments that spin–orbit coupling brings. The real moments on uranium, and their order, may be quite different, or they may vanish.", "r²SCAN puts the filled 5f levels of uranium too high and the empty ones too low, so the real gap may be much wider than r²SCAN's.", "With spin–orbit coupling a gap in r²SCAN is usually too narrow, so it needn't be nearer the real one than the gap without.", "r²SCAN can choose the wrong magnetic order, or give one to a crystal that really has none."], "caution": "Some of these results are doubtful; see the notes after them.", "values": {"conductivity_W_per_m_K": null}, "structure": {"cell": {"a": 3.569, "b": 5.565, "c": 11.068}, "sites": [["Ca", "4i", 0, 0, 0.3218], ["U", "2a", 0, 0, 0], ["H", "4h", 0, 0.2344, 0.5], ["H", "4j", 0.5, 0, 0.1368], ["H", "8l", 0, 0.2585, 0.152]], "relaxed_in": "r²SCAN", "starting_structure": "a calculated one from the Alexandria database"}, "ground_state": {"method": "r²SCAN", "program": "dft", "energy_above_hull_meV_per_atom": 0, "magnetic_order": "antiferromagnetic"}, "notes_on_the_results": {"notes": ["The conductivity isn't settled, since the fitted force constants miss the cubic forces by 32.4%, where the limit is 25%. That is a failure of the fit, which in a magnet or a metal can come of the electrons changing their state as the atoms move.", "The solution itself came to 16.2 W/(m K), as a mean over directions. That and the figures below may be far off, and count as no values. The force constants were fitted to the forces in 32 randomly displaced supercells, with Born charges found by perturbation theory with PBEsol+U, on the crystal as relaxed in that, with a U of 4 eV on uranium.", "By direction, the solution came to 25.1 W/(m K) along a, 12.5 along b and 11.0 along c.", "The forces are those of the antiferromagnetic state that was calculated, at 0 K. Its spins then have less symmetry than the crystal, so the fit averages the force constants over their domains, and misses the harmonic forces by 4.6%. Heat that the spins carry is left out, and so is their scattering of phonons. That scattering would lower the lattice's part, above all where the spins are disordered. In our test at 300 K, MnF₂, MnO and MnTe, and NiO and Fe₂O₃ with a U, came out at 0.7 to 1.4 times their measured conductivities, but Cr₂O₃ at 3.4 times.", "The heat capacity is 1.85 MJ/(m³ K). In displacements as large as classical thermal motion's, the cubic forces are 19% of the harmonic ones. The strongest bonds set that figure, which says little of a loosely held atom. Over all the modes, most of which carry little heat, the phonons' widths are on average 1.8% of their frequencies. Four-phonon collisions make 5% of the scattering of those that carry the heat.", "Half of the heat is carried by phonons below 72 cm⁻¹, and nine tenths below 190, in a spectrum that reaches 1348 and whose widest gap runs from 257 to 516. Half is carried by free paths of over 63 nm, in modes that hold 2.5% of the heat capacity. Half is carried by phonons that are faster than 2.8 km/s, and half by those that live longer than 22 ps. These medians follow whichever modes still carry the heat, so more scattering can raise them. Those figures are of the mean over directions. In the worst one, half of the heat is carried by modes that hold 0.59% of the heat capacity, and the carriers' velocities have a median component that way of 1.9 km/s, and their lifetimes a median of 30 ps. In the best, those are 2.9%, 2.3 km/s and 19 ps.", "By frequency, in steps of 25 cm⁻¹ from zero, the shares of the heat are 5, 26, 21, 18, 7, 3, 7, 6 and 4%, with 4% above 225. By branch, counted from the lowest at each wavevector, the first 6 carry 32, 24, 21, 2, 4 and 5%, and the other 27 together 12%.", "These are the 8 modes with the largest shares of the heat on this mesh of 1,170 wavevectors, each with its number of equivalent wavevectors, its frequency, speed and lifetime, and their joint share: branch 3 at q = (0, 1/9, 0), ×2, 31 cm⁻¹, 4.5 km/s, 170 ps, 2.6%; branch 1 at q = (0, 1/9, 1/5), ×4, 26 cm⁻¹, 2.9 km/s, 230 ps, 2.3%; branch 1 at q = (1/13, 1/9, 1/5), ×8, 32 cm⁻¹, 2.9 km/s, 98 ps, 1.9%; branch 3 at q = (1/13, 0, 1/5), ×4, 45 cm⁻¹, 4.9 km/s, 54 ps, 1.7%; branch 3 at q = (0, 0, 1/5), ×2, 32 cm⁻¹, 5.2 km/s, 88 ps, 1.6%; branch 1 at q = (0, 0, 1/5), ×2, 14 cm⁻¹, 2.3 km/s, 450 ps, 1.5%; branch 3 at q = (1/13, 1/9, 1/5), ×8, 58 cm⁻¹, 4.4 km/s, 31 ps, 1.4%; branch 3 at q = (1/13, 0, 0), ×2, 42 cm⁻¹, 5.6 km/s, 52 ps, 1.4%. The modes nearest Γ also stand for the longer waves that the mesh misses, so their shares, and those of the lowest frequencies, depend on the mesh.", "It would be 5% higher without four-phonon scattering, 4% higher with one isotope of each element, and 1% lower by relaxation times, which treat every collision as resisting the flow. Tunnelling between modes gives 2% of it, or 0.27 W/(m K), which is left out of the shares of the heat above. Our own correction for the longest sound waves, which phono3py's mesh samples poorly, gives 10% of the conductivity. In grains of 100 nm, whose walls scatter every phonon, it is 9.32 W/(m K), or 58% as much. Of the heat in those grains, tunnelling aside, half is carried below 95 cm⁻¹ and nine tenths below 214, and the lowest three branches carry 64%. With tunnelling, the conductivity within such a grain is 15.8 W/(m K) along a, 6.63 along b and 5.51 along c.", "By the fitted force constants, the lowest optical mode at Γ is 146 cm⁻¹, moving the atoms mostly along a, with 73% of its kinetic energy on Ca and 26% on U; and the lowest mode of the waves that double the cell, at the zone-boundary point q = (0, 0, 1), is 50 cm⁻¹, moving the atoms mostly along a, with 87% of its kinetic energy on U and 12% on Ca. A mode can be low because its atoms are heavy, so these shares needn't show which atom is held most loosely.", "The crystal is taken as perfectly ordered, and any mixing of its elements on one kind of site, as in a solid solution, would usually lower the conductivity, and greatly if their masses differ widely. Hydrogen's zero-point motion is large, and its effect on the force constants is left out. In our test, r²SCAN gave LiH 1.5 times its measured conductivity, and NaH 3 times a pressed pellet's.", "Its stability wasn't tested further by a spectrum from frozen waves.", "The remaining notes are on the crystal's structure and ground state.", "In its magnetic order, a distortion shifts atoms by up to 0.03 Å, which is averaged out in the structure that is given."]}, "run_times": {"this_property": ["Drawing of randomly displaced supercells: 5 s on 4 vCPUs (AMD EPYC).", "r²SCAN single point, 36 runs (spin-polarised): from 48 s (132 atoms, 2×2×2 k-mesh) to 15 min (220 atoms, 12 k-points) on 16 vCPUs, summing to 4.3 h.", "PBEsol+U single point, 4 runs (44 atoms, spin-polarised): from 16 s to 61 s (both of those: 24 k-points) on 16 vCPUs (Intel Xeon), summing to 2.5 min.", "PBEsol+U search for the lowest filling of the orbitals (44 atoms, 8 k-points, spin-polarised, light settings): 5.5 min on 4 vCPUs (Intel Xeon).", "PBEsol+U relaxation (44 atoms, 24 k-points, spin-polarised, 7 steps): 86 s on 16 vCPUs (Intel Xeon).", "PBEsol+U single point with band energies, 4 runs (44 atoms, 96 k-points, spin-polarised): from 16 s (bands at 15 k-points) to 92 s (bands at 91 k-points) on 16 vCPUs, summing to 4.0 min.", "PBEsol+U DFPT permittivity and Born charges with their ground state (44 atoms, 60 k-points, 288-point k-mesh for the field's response in a reduced basis, spin-polarised): 11 min on 32 vCPUs (Intel Xeon).", "phono3py and FourPhonon, phonon Boltzmann transport with three-phonon scattering and randomly sampled four-phonon processes, after a fit of force constants to given forces (11 atoms, 1,170 three-phonon q-points): 7.1 min on 16 vCPUs (AMD EPYC).", "Together these used 79 vCPU-hours."]}}